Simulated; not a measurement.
{"formula": "Ca2Ta2O7", "space_group": "Cmc2_1", "property": "dielectric response", "method": {"name": "r²SCAN perturbation theory, at 0 K", "program": "dft", "known_error": "In our tests against measurements, in r²SCAN, electronic permittivities under 5, in transition metals' compounds, were typically 10% off (4 crystals), and static ones over 40 were from 6 to 130% too high, the largest worst (8, mostly measured at room temperature)."}, "notes": ["The indices and the reflectance, at normal incidence, hold well below the gap and above the vibrations, and the polarisability is by Clausius and Mossotti's relation. A single permittivity is a mean over directions, and the single index and the reflectance follow from the mean electronic permittivity. The principal indices are listed lowest first, and the birefringence is their spread.", "Tensors have x along a and y in the plane of a and b, and a Born tensor is that of the atom at its site's listed position, with a row for each direction of the field. An element's sites are numbered in the structure's order.", "The listed frequencies are harmonic, at Γ and transverse, with each degenerate set given once. Stability away from Γ wasn't calculated.", "The static permittivity is for a cell that keeps its shape, so it leaves out any part from a piezoelectric strain.", "The values leave out spin–orbit coupling.", "The remaining notes are on the crystal's structure and ground state.", "In a wide-gap oxide of Ti, V, Nb, Ta, Mo or W, the gap in r²SCAN is typically 0 to 15% below the measured edge of absorption, by our tests."], "values": {"static_permittivity": 66.9, "electronic_permittivity": 4.17, "ionic_permittivity": 62.7, "refractive_index": 2.04, "principal_refractive_indices": [2.005, 2.051, 2.07], "birefringence": 0.066, "reflectance_below_the_gap": 0.117, "electronic_polarisability_Å3_per_formula_unit": 17.7, "static_permittivity_tensor": [[30.8, 0, 0], [0, 23.7, 0], [0, 0, 146]], "electronic_permittivity_tensor": [[4.29, 0, 0], [0, 4.02, 0], [0, 0, 4.21]], "born_charges_e": [{"site": "Ca1", "mean": 2.41, "tensor": [[2.61, 0, 0], [0, 2.14, -0.17], [0, -0.17, 2.47]]}, {"site": "Ca2", "mean": 2.63, "tensor": [[2.47, 0, 0], [0, 2.8, 0.21], [0, 0.03, 2.62]]}, {"site": "Ta1", "mean": 6.62, "tensor": [[7.27, 0, 0], [0, 6.59, 0.52], [0, -0.33, 6.02]]}, {"site": "Ta2", "mean": 6.99, "tensor": [[7.4, 0, 0], [0, 5.92, -0.3], [0, 0.63, 7.66]]}, {"site": "O1", "mean": -2.87, "tensor": [[-5.63, 0, 0], [0, -1.31, -0.05], [0, 0.08, -1.68]]}, {"site": "O2", "mean": -2.84, "tensor": [[-5.6, 0, 0], [0, -1.67, 0.11], [0, -0.07, -1.24]]}, {"site": "O3", "mean": -2.41, "tensor": [[-1.67, 0, 0], [0, -3.03, 0.87], [0, 1.0, -2.52]]}, {"site": "O4", "mean": -2.28, "tensor": [[-1.58, 0, 0], [0, -2.43, -1.05], [0, -1.07, -2.83]]}, {"site": "O5", "mean": -2.67, "tensor": [[-1.51, 0, 0], [0, -3.18, -1.79], [0, -1.81, -3.32]]}, {"site": "O6", "mean": -2.77, "tensor": [[-1.75, 0, 0], [0, -2.81, 1.42], [0, 1.7, -3.75]]}, {"site": "O7", "mean": -2.81, "tensor": [[-2.0, 0, 0], [0, -3.02, 1.36], [0, 1.61, -3.42]]}], "infrared_active_frequencies_cm-1": [55, 64, 72, 75, 85, 111, 112, 131, 131, 147, 155, 161, 173, 173, 179, 193, 210, 211, 220, 233, 241, 244, 263, 271, 272, 274, 292, 297, 304, 311, 330, 339, 343, 367, 368, 376, 438, 454, 454, 478, 587, 594, 611, 613, 651, 654, 673, 695, 812, 821, 872, 877], "permittivity_that_each_adds": [41.3, 0.15, 0.68, 0.01, 1.64, 0.55, 0.04, 0.0, 0.27, 2.46, 0.05, 0.73, 0.91, 0.08, 0.0, 0.08, 1.18, 5.79, 0.66, 0.52, 0.02, 0.0, 0.45, 0.14, 0.02, 0.63, 0.5, 0.15, 0.06, 0.0, 1.43, 0.05, 0.01, 0.0, 0.04, 0.01, 0.08, 0.09, 0.01, 0.0, 0.57, 0.31, 0.12, 0.23, 0.24, 0.38, 0.01, 0.0, 0.01, 0.01, 0.0, 0.0], "other_optical_frequencies_cm-1": [68, 93, 151, 175, 225, 262, 286, 338, 354, 593, 630], "highest_polar_longitudinal_frequency_cm-1": 883}, "measured": ["Measured on Ca2Ta2O7 (monoclinic weberite polytype): static permittivity 22.6 (ceramic, microwave frequency, corrected for porosity)."], "structure": {"cell": {"a": 3.902, "b": 26.639, "c": 5.546}, "sites": [["Ca", "4a", 0, 0.0557, 0], ["Ca", "4a", 0, 0.2164, 0.4353], ["Ta", "4a", 0, 0.34, 0.4627], ["Ta", "4a", 0, 0.4458, 0.9771], ["O", "4a", 0, 0.0443, 0.4724], ["O", "4a", 0, 0.148, 0.9757], ["O", "4a", 0, 0.2864, 0.6836], ["O", "4a", 0, 0.2981, 0.194], ["O", "4a", 0, 0.3906, 0.766], ["O", "4a", 0, 0.4104, 0.2812], ["O", "4a", 0, 0.488, 0.6679]], "relaxed_in": "r²SCAN", "starting_structure": "a guess, made by putting other elements into another crystal's structure, and relaxing or resizing it with learned potentials"}, "ground_state": {"method": "r²SCAN", "program": "dft", "energy_above_hull_meV_per_atom": 20, "magnetic_order": "none"}, "notes_on_the_results": {"notes": ["Of the 62.7 that the ions add to the mean permittivity, 41.3 comes from the vibration at 55 cm⁻¹ (kinetic energy 54% O, 32% Ca and 14% Ta) and 5.79 from that at 211 cm⁻¹ (75% O and 18% Ta). The polar vibrations' mean frequency, weighted by what each adds and taken over inverse squares, is 66 cm⁻¹.", "The lowest optical vibration's kinetic energy is 54% O, 32% Ca and 14% Ta, and the highest one's 99% O.", "The remaining notes are on the crystal's structure and ground state.", "The crystal lies 20 meV per atom above another structure of this formula, one built by analogy with a form of Ca₂Nb₂O₇, in space group P2_1."]}, "run_times": {"this_property": ["r²SCAN DFPT Γ-point phonons, permittivity and Born charges with their ground state (22 atoms, 40 k-points, further k-points of its own for the field's response): 75 s on 16 vCPUs (AMD EPYC).", "r²SCAN DFPT Γ-point phonons with their ground state (22 atoms, 160 k-points): 2.7 min on 16 vCPUs (AMD EPYC).", "Together these used 63 vCPU-minutes."]}}